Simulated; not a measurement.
{"material": "amorphous SiO₂/largely crystalline HfO₂ with an oxide layer of 50% Nb and 50% Sc", "family": "dipole layers between amorphous silica and largely crystalline hafnia", "design": {"dopant": "Sc", "codopant": "Nb", "share": 50}, "added_cations_1e14_per_cm2": {"Nb": 3.63, "Sc": 3.63}, "method": "Learned potentials made this structure. NEP89 quenched the two films, and PET-MAD relaxed them, and then, with every mass set to 25 u, melted the middle of the stack at 5000 K, held it at 3200 K for 4.5 ps, cooled it to 1400 K in 9 ps and then to 100 K, and relaxed it. r²SCAN at 500 eV (PAW, Γ point, dipole correction) then relaxed it for up to 12 steps, towards 0.12 eV/Å. Atoms tagged 0 stayed where the potentials put them, and those tagged 2 moved as one body. The undoped stacks' and crystalline oxides' values were calculated beforehand in the DFT code, with the same PAW files. A threshold shift is the vacuum step of a blank, which is the same stack with a layer of HfO₂, less this stack's.", "check_against_measurements": "This method missed its check: for six elements, differences between mean shifts were 0.32 V off, where 0.25 was allowed and predicting no change gives 0.44. That supports a large change's direction, and not its size. The other quantities are unchecked. No measured shift was compared for Nb. Measured with Sc alone, in other stacks: −0.05 V for a whole film of its oxide, with fixed charge taken out (Adachi et al., ECS Transactions 11(4), 157, 2007).", "limits": "There is no silicon channel, gate metal or fixed charge, and the layer was put at the interface by hand. The potentials have no explicit long-range electrostatics. PET-MAD's energies favour large dipoles more than r²SCAN's do, so it probably exaggerates differences between layers. The slab's free faces can set its gap. The melt's height is fixed by an assumed volume for each oxide, which the added thickness mostly repeats.", "note": "This is one small glass. Its step scatters from glass to glass by 0.6 to 1.2 V, depending on the layer, so only the mean of many is a prediction. A state's shares are as the DFT code divides it among the atoms, and another division would give other shares.", "zero_of_the_shifts": "The blank only adds HfO₂ to HfO₂, which should shift nothing, yet its vacuum step lies 0.26 ± 0.05 V from that of the stack with no layer, for an unknown cause. So the zero of these shifts is unsure by about that much, and those from the blank were mostly more negative than the measured ones. This layer's mean shift is negative from the blank and positive from the stack with no layer, so the calculation doesn't show which way it moves a threshold.", "threshold_shift_of_all_cells_V": {"mean": -0.1, "standard_error": 0.065, "cells": 128, "mean_from_the_stack_with_no_layer": 0.164}, "r2SCAN": {"vacuum_step_hafnia_less_silica_eV": 0.043, "slab_gap_eV": 3.117, "highest_filled_state_shares": {"O": 0.96, "Si": 0.0, "Hf": 0.04, "Sc": 0.0, "Nb": 0.0}, "lowest_empty_state_shares": {"O": 0.38, "Si": 0.01, "Hf": 0.05, "Sc": 0.02, "Nb": 0.54}, "threshold_shift_V": -0.59, "largest_force_left_eV_per_angstrom": 0.078, "dopants": {"Nb": {"effective_coordination_number": 4.61, "oxygen_bond_angstrom": 1.91, "share_of_its_oxygens_on_Si": 0.21, "share_of_its_oxygens_on_Hf": 0.74}, "Sc": {"effective_coordination_number": 4.5, "oxygen_bond_angstrom": 2.048, "share_of_its_oxygens_on_Si": 0.19, "share_of_its_oxygens_on_Hf": 0.69}}, "Si_O_Si_bridges": 44, "oxygens_on_one_Si": 8, "O_O_bonds": 0}, "structure_from_the_learned_potentials": {"cell_angstrom": [10.5, 10.5, 29.0], "elements": "O O Si Si O O O O O Si O O O Si Si Si O O Si O Si O O Si O Si O Si O O O O O O O Si Si O Si O Si Si Si O O O Si Si O Si O O O O Si O O Si O O O O O O Si O O O O O Si O Hf O O O O Hf Hf Hf O O O O O Hf O Hf O Hf O O O O Hf Hf O O Hf O O O Hf Hf Hf O O O O Hf O O Hf O O Hf Hf O O O O O O O O Hf O Hf O O O O Hf O O O Hf Hf O Hf O O Hf O Sc O Nb O O O Nb O O O O O O O Nb Sc O Sc Nb O Sc O O O", "tags": "010111000101001111101011001110110110000000100001010000011011101101010011221212221111212121112222121211121222112221121122122111121112122122211212111111111111111111111111", "positions_angstrom": [[4.548, 9.423, 6.102], [9.848, 3.443, 9.227], [1.286, 8.733, 8.712], [0.619, 2.51, 9.579], [2.435, 2.583, 12.617], [3.134, 0.939, 10.145], [8.358, 1.677, 8.273], [8.595, 7.397, 7.566], [8.01, 4.345, 7.378], [5.064, 7.07, 9.832], [7.079, 8.586, 5.613], [0.627, 1.402, 10.88], [4.397, 6.359, 8.49], [4.321, 5.8, 6.993], [6.405, 0.919, 11.278], [1.874, 0.266, 10.828], [0.177, 1.809, 18.436], [9.727, 3.181, 13.114], [9.319, 4.707, 13.006], [0.946, 1.65, 8.255], [9.356, 7.349, 8.979], [2.76, 8.645, 8.024], [6.152, 1.206, 9.677], [3.541, 3.646, 12.156], [8.089, 6.135, 5.387], [7.242, 4.876, 6.033], [7.378, 10.118, 11.312], [3.373, 2.458, 9.634], [5.286, 0.575, 12.473], [6.336, 0.711, 5.131], [6.209, 8.263, 9.671], [3.893, 7.832, 10.713], [6.229, 2.314, 7.17], [6.016, 3.259, 15.409], [2.837, 5.11, 12.097], [0.662, 1.818, 6.644], [0.393, 9.435, 6.037], [3.767, 2.085, 8.105], [6.037, 2.273, 5.572], [2.039, 2.406, 6.068], [8.977, 3.139, 7.842], [6.831, 1.205, 8.171], [1.69, 6.011, 12.845], [0.237, 0.528, 5.738], [6.647, 10.227, 7.55], [4.456, 2.57, 5.432], [3.451, 2.866, 6.687], [7.488, 8.69, 10.617], [1.895, 8.942, 5.595], [3.051, 8.434, 11.999], [9.952, 2.892, 6.559], [6.951, 3.549, 5.061], [3.434, 4.455, 6.969], [9.718, 8.455, 5.444], [8.378, 7.651, 5.979], [4.273, 3.244, 10.715], [1.986, 3.349, 9.744], [3.227, 8.516, 6.45], [1.91, 6.551, 17.798], [8.113, 4.849, 11.903], [2.414, 9.992, 12.138], [3.613, 6.975, 6.123], [4.803, 3.666, 13.203], [5.993, 5.875, 10.498], [6.135, 9.835, 6.052], [8.874, 8.687, 9.783], [0.512, 7.299, 8.888], [7.622, 7.492, 11.776], [0.296, 9.447, 7.65], [5.799, 5.492, 6.427], [7.552, 6.003, 10.978], [1.25, 9.519, 10.063], [1.611, 0.03, 22.409], [5.446, 8.784, 21.93], [1.366, 7.101, 20.29], [0.242, 0.034, 23.882], [1.446, 0.348, 20.326], [9.448, 1.78, 23.51], [1.61, 7.03, 22.408], [9.448, 8.778, 23.512], [7.94, 1.772, 18.783], [7.434, 1.291, 14.624], [10.252, 8.352, 18.074], [7.147, 6.779, 20.255], [5.491, 7.033, 23.888], [3.25, 8.037, 17.601], [8.303, 0.03, 23.938], [5.68, 5.896, 17.769], [2.723, 1.78, 22.126], [1.026, 5.312, 19.398], [9.339, 3.648, 20.311], [6.431, 8.951, 14.75], [0.243, 7.033, 23.883], [8.302, 3.531, 23.936], [4.195, 8.779, 23.513], [6.859, 7.03, 22.414], [5.726, 6.244, 13.543], [0.195, 5.286, 21.925], [5.034, 5.03, 14.865], [7.971, 1.78, 22.126], [4.06, 8.488, 13.249], [3.826, 9.15, 16.01], [6.043, 1.822, 19.61], [1.61, 3.53, 22.409], [2.155, 1.916, 19.22], [8.302, 7.029, 23.939], [5.491, 0.032, 23.887], [7.972, 5.281, 22.125], [2.27, 9.314, 18.585], [4.258, 2.47, 16.831], [7.973, 8.78, 22.126], [5.491, 3.532, 23.888], [4.195, 5.28, 23.514], [1.67, 3.556, 20.307], [4.755, 7.497, 18.783], [4.196, 1.779, 23.515], [7.673, 1.655, 16.652], [7.45, 4.95, 18.113], [0.196, 8.784, 21.926], [5.445, 5.285, 21.931], [8.786, 7.422, 15.85], [0.242, 3.532, 23.881], [3.05, 3.531, 23.936], [8.752, 10.499, 16.603], [5.86, 1.374, 17.48], [9.528, 1.522, 20.009], [4.819, 4.181, 17.793], [6.86, 0.029, 22.415], [8.95, 3.143, 16.557], [6.478, 10.498, 20.272], [4.12, 6.324, 16.336], [3.051, 0.03, 23.937], [0.5, 2.696, 16.61], [0.195, 1.785, 21.924], [2.724, 8.78, 22.122], [0.642, 1.582, 15.045], [9.447, 5.28, 23.511], [6.859, 3.531, 22.414], [5.444, 1.786, 21.93], [2.149, 5.308, 16.208], [7.143, 8.365, 18.031], [3.05, 7.03, 23.936], [0.637, 9.001, 19.758], [2.723, 5.28, 22.124], [6.224, 8.551, 19.806], [0.276, 4.661, 15.863], [4.782, 9.66, 14.533], [8.641, 6.125, 9.766], [2.111, 6.14, 14.387], [0.165, 5.537, 12.577], [8.188, 5.012, 19.859], [9.406, 10.083, 19.91], [4.655, 1.076, 14.902], [6.744, 3.643, 20.296], [1.678, 4.021, 17.868], [4.113, 2.006, 19.133], [1.777, 7.485, 12.177], [8.602, 5.388, 14.295], [8.729, 8.729, 17.161], [7.277, 7.072, 14.267], [6.616, 5.911, 15.96], [8.829, 5.21, 16.342], [6.037, 2.058, 13.751], [2.44, 1.716, 17.174], [0.68, 1.964, 13.196], [9.701, 5.666, 18.739], [7.003, 2.213, 12.052], [3.34, 3.841, 15.532]]}, "structure_after_r2SCAN": {"cell_angstrom": [10.5, 10.5, 29.0], "elements": "O O Si Si O O O O O Si O O O Si Si Si O O Si O Si O O Si O Si O Si O O O O O O O Si Si O Si O Si Si Si O O O Si Si O Si O O O O Si O O Si O O O O O O Si O O O O O Si O Hf O O O O Hf Hf Hf O O O O O Hf O Hf O Hf O O O O Hf Hf O O Hf O O O Hf Hf Hf O O O O Hf O O Hf O O Hf Hf O O O O O O O O Hf O Hf O O O O Hf O O O Hf Hf O Hf O O Hf O Sc O Nb O O O Nb O O O O O O O Nb Sc O Sc Nb O Sc O O O", "tags": "010111000101001111101011001110110110000000100001010000011011101101010011221212221111212121112222121211121222112221121122122111121112122122211212111111111111111111111111", "positions_angstrom": [[4.548, 9.423, 6.102], [9.864, 3.432, 9.221], [1.286, 8.733, 8.712], [0.641, 2.506, 9.588], [2.578, 2.571, 12.6], [3.181, 0.931, 10.141], [8.358, 1.677, 8.273], [8.595, 7.397, 7.566], [8.01, 4.345, 7.378], [5.103, 7.044, 9.83], [7.079, 8.586, 5.613], [0.686, 1.397, 10.881], [4.397, 6.359, 8.49], [4.321, 5.8, 6.993], [6.46, 0.895, 11.282], [1.923, 0.256, 10.821], [0.496, 1.845, 18.531], [9.859, 3.111, 13.017], [9.454, 4.638, 12.9], [0.946, 1.65, 8.255], [9.368, 7.335, 8.971], [2.76, 8.645, 8.024], [6.174, 1.192, 9.682], [3.684, 3.643, 12.155], [8.089, 6.135, 5.387], [7.242, 4.876, 6.033], [7.415, 10.081, 11.287], [3.402, 2.456, 9.642], [5.376, 0.563, 12.498], [6.336, 0.711, 5.131], [6.262, 8.218, 9.647], [3.961, 7.838, 10.706], [6.229, 2.314, 7.17], [6.287, 3.329, 15.327], [2.971, 5.102, 12.058], [0.662, 1.818, 6.644], [0.393, 9.435, 6.037], [3.767, 2.085, 8.105], [6.037, 2.273, 5.572], [2.039, 2.406, 6.068], [8.977, 3.139, 7.842], [6.831, 1.205, 8.171], [1.798, 5.979, 12.791], [0.237, 0.528, 5.738], [6.647, 10.227, 7.55], [4.456, 2.57, 5.432], [3.451, 2.866, 6.687], [7.529, 8.658, 10.598], [1.895, 8.942, 5.595], [3.136, 8.431, 12.01], [9.952, 2.892, 6.559], [6.951, 3.549, 5.061], [3.434, 4.455, 6.969], [9.718, 8.455, 5.444], [8.378, 7.651, 5.979], [4.348, 3.238, 10.681], [2.013, 3.339, 9.741], [3.227, 8.516, 6.45], [2.121, 6.581, 17.733], [8.213, 4.797, 11.833], [2.47, 9.979, 12.124], [3.613, 6.975, 6.123], [4.953, 3.668, 13.179], [6.029, 5.842, 10.486], [6.135, 9.835, 6.052], [8.914, 8.68, 9.767], [0.512, 7.299, 8.888], [7.695, 7.453, 11.738], [0.296, 9.447, 7.65], [5.799, 5.492, 6.427], [7.593, 5.961, 10.958], [1.274, 9.524, 10.055], [1.999, -0.033, 22.39], [5.834, 8.721, 21.911], [1.781, 7.089, 20.268], [0.63, -0.03, 23.863], [1.969, 0.176, 20.317], [9.836, 1.716, 23.49], [1.998, 6.967, 22.389], [9.836, 8.715, 23.493], [8.223, 1.721, 18.773], [7.632, 1.255, 14.624], [10.25, 8.122, 18.286], [7.435, 6.746, 20.244], [5.879, 6.97, 23.869], [3.471, 8.05, 17.523], [8.69, -0.034, 23.918], [6.013, 6.014, 17.723], [3.11, 1.717, 22.106], [1.453, 5.29, 19.409], [9.52, 3.567, 20.476], [6.638, 8.944, 14.614], [0.631, 6.969, 23.863], [8.69, 3.467, 23.917], [4.583, 8.715, 23.494], [7.247, 6.967, 22.395], [5.93, 6.229, 13.49], [0.583, 5.222, 21.906], [5.243, 5.051, 14.855], [8.358, 1.717, 22.107], [4.157, 8.5, 13.244], [4.136, 9.192, 15.972], [6.332, 1.782, 19.597], [1.998, 3.467, 22.389], [2.478, 1.811, 19.261], [8.69, 6.966, 23.92], [5.879, -0.032, 23.868], [8.359, 5.218, 22.106], [2.278, 9.303, 18.288], [4.524, 2.523, 16.86], [8.361, 8.716, 22.107], [5.879, 3.468, 23.869], [4.582, 5.216, 23.495], [2.019, 3.497, 20.283], [4.922, 7.53, 18.789], [4.583, 1.715, 23.496], [7.977, 1.519, 16.664], [7.802, 5.069, 18.067], [0.584, 8.721, 21.906], [5.832, 5.221, 21.912], [9.068, 7.334, 15.78], [0.63, 3.468, 23.861], [3.438, 3.468, 23.917], [8.992, 10.337, 16.664], [6.135, 1.382, 17.437], [9.773, 1.553, 20.057], [5.172, 4.275, 17.688], [7.248, -0.034, 22.396], [9.218, 3.03, 16.573], [6.774, 10.427, 20.214], [4.331, 6.387, 16.28], [3.438, -0.034, 23.918], [0.804, 2.679, 16.671], [0.583, 1.722, 21.904], [3.112, 8.717, 22.103], [0.889, 1.59, 15.073], [9.835, 5.216, 23.491], [7.247, 3.467, 22.395], [5.832, 1.722, 21.911], [2.357, 5.33, 16.177], [7.263, 8.125, 17.924], [3.437, 6.966, 23.916], [0.911, 8.946, 19.743], [3.111, 5.217, 22.105], [6.433, 8.49, 19.818], [0.487, 4.6, 15.87], [5.001, 9.695, 14.451], [8.655, 6.099, 9.725], [2.19, 6.104, 14.338], [0.292, 5.473, 12.46], [8.476, 4.972, 19.87], [9.788, 10.118, 20.023], [4.882, 1.12, 14.91], [7.018, 3.599, 20.241], [2.0, 4.05, 17.816], [4.426, 2.105, 19.09], [1.863, 7.474, 12.16], [8.777, 5.303, 14.21], [8.908, 8.541, 17.157], [7.484, 7.053, 14.211], [6.849, 5.936, 15.885], [9.027, 5.062, 16.22], [6.235, 2.081, 13.785], [2.725, 1.702, 17.206], [0.846, 1.932, 13.23], [10.085, 5.517, 18.948], [7.11, 2.172, 12.031], [3.579, 3.864, 15.534]]}, "run_times": ["melt and quench of 2 cells with the learned potential PET-MAD, 64 runs (168 atoms): 2,104 to 5,550 s each on 4 vCPUs (AMD EPYC, Intel Xeon).", "r²SCAN relaxation, 128 runs (168 atoms): 101 to 1,248 s each on 16 vCPUs (AMD EPYC, Intel Xeon).", "HSE06 single point, 4 runs (168 atoms): 422 to 907 s each on 16 vCPUs (AMD EPYC, Intel Xeon)."]}